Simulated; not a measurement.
{"formula": "Li3TaO4", "space_group": "C2/c", "property": "point defect", "of": {"defect": "interstitial H"}, "method": {"name": "HSE06 supercell at one k-point, with the atoms held where r²SCAN left them after a search in PBEsol, and corrected for its size", "program": "VASP 6.6.1, with our DFT code for the band gap and the permittivities, and pydefect 0.10.1 for the correction", "known_error": "Hydrogen's levels were 0.09 eV from measured ones on average in eight semiconductors, though in wide gaps it came out deep where a shallow state is also seen."}, "notes": ["Charges from +1 to −1 were calculated, in a supercell of 128 atoms whose images lie 9.3 Å apart. There, at one mean-value k-point, away from Γ, VASP relaxed eleven defect structures with PBEsol, and then, with r²SCAN, the best at each charge that the defect held. A relaxation stops, often at its first step in the second functional, once it is predicted to gain under 4 meV more in the first or 8 meV in the second, and that gain is counted. One that runs out of steps may have up to 50 meV left. The size correction (after Kumagai and Oba) uses a static permittivity of 14 to 21 by axis.", "Only its likeliest places were calculated, so a lower one may have been missed. Only the nearest neighbours are listed, so longer bonds may be left out.", "In such a compound of Ta, HSE06's gap may be too wide as well as too narrow, and the levels' depths err with it.", "The remaining notes are on the crystal's structure and ground state.", "In a wide-gap oxide of Ti, V, Nb, Ta, Mo or W, the gap in r²SCAN is typically 0 to 15% below the measured edge of absorption, by our tests."], "values": {"host_band_gap_eV": 6.21, "stable_charges": [1, -1], "transition_levels": [{"charges": "+1/-1", "above_valence_band_eV": 4.71, "below_conduction_band_eV": 1.51}]}, "structure": {"cell": {"a": 8.478, "b": 8.494, "c": 9.28, "beta": 117.06}, "sites": [["Li", "8f", 0.0413, 0.1023, 0.1251], ["Li", "8f", 0.1809, 0.3767, 0.3637], ["Li", "8f", 0.1869, 0.1186, 0.8862], ["Ta", "8f", 0.0796, 0.3583, 0.6248], ["O", "8f", 0.0578, 0.3904, 0.1126], ["O", "8f", 0.0606, 0.1372, 0.6179], ["O", "8f", 0.1657, 0.3762, 0.8625], ["O", "8f", 0.1956, 0.1249, 0.3678]], "relaxed_in": "r²SCAN", "starting_structure": "a measured one from the Crystallography Open Database"}, "ground_state": {"method": "r²SCAN", "program": "our DFT code", "energy_above_hull_meV_per_atom": 0, "magnetic_order": "none"}, "notes_on_the_results": {"notes": ["VASP then ran HSE06 on three of the defect's structures and on the perfect cell, with the atoms held. Those are the states that were stable in r²SCAN or might become so, and the hybrid hasn't tested any other charge. The valence-band top is the perfect cell's highest level, moved by r²SCAN's step from its k-point to the true top, and the gap of 6.2 eV is HSE06's by our DFT code. These values leave out spin–orbit coupling, which narrows the ground state's gap by 0.05 eV.", "As the Fermi level rises through the gap, the defect's charge goes from +1 to −1. (+1/−1) lies 4.71 eV above the valence-band top and 1.51 eV below the conduction-band bottom. It takes more than one electron at once (negative U), and there the charge 0 lies 0.70 eV higher.", "Counting from the valence-band top, the study from r²SCAN's energies, in the same gap, has (+1/−1) at 4.65 eV.", "At a charge of +1, it has 1 O at 0.98 Å. At a charge of −1, it has 1 Ta at 1.74 Å, 3 Li at 1.87 to 1.92 Å and 2 O at 1.97 to 2.09 Å."]}, "run_times": {"this_property": ["Our DFT code, r²SCAN single point (32 atoms, 32 k-points): 11 s on 4 vCPUs (AMD EPYC).", "Our DFT code, HSE06 single point with band energies (32 atoms, 18 k-points, bands at 3 k-points): 64 s on 16 vCPUs (AMD EPYC).", "Our DFT code, r²SCAN single point with band energies (32 atoms, 72 k-points, bands at 4 k-points): 7 s on 16 vCPUs (AMD EPYC).", "Our DFT code, r²SCAN DFPT Γ-point phonons, permittivity and Born charges with their ground state (32 atoms, 32 k-points, further k-points of its own for the field's response): 52 s on 16 vCPUs (AMD EPYC).", "pydefect, finite-size charge corrections, 13 runs: 2 to 4 s each on 4 vCPUs, summing to 38 s.", "Its runs, timed or not, include those on the perfect crystal, and the semilocal search for the defect's structures."]}}